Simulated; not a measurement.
{"formula": "BiMg2SbO6", "space_group": "R3", "property": "band gap", "method": {"name": "HSE06, without phonons or spin–orbit coupling, but for the values that name the coupling", "program": "dft", "known_error": "In our tests on 56 compounds of Tl, Pb or Bi, HSE06 without spin–orbit coupling missed the measured gap by 0.5 eV on average, and was usually too wide."}, "notes": ["HSE06's band edges were sought on its k-mesh, at points where the ground state's bands lie at or near their edges, and where its own levels pointed to a narrower gap. So a place that symmetry doesn't fix is usually taken from those bands, and is only rough.", "The change that spin–orbit coupling makes to the gap is from HSE06 made self-consistent with it.", "In our tests on 16 gaps under 4 eV, HSE06 with the coupling was 0.2 eV narrower than measured on average, and it can be 1 eV narrower in an ionic crystal.", "Coordinates of k are in the reciprocal axes of the conventional cell."], "structure": {"cell": {"a": 5.369, "c": 14.557}, "sites": [["Bi", "3a", 0, 0, 0], ["Mg", "3a", 0, 0, 0.2142], ["Mg", "3a", 0, 0, 0.7261], ["Sb", "3a", 0, 0, 0.5196], ["O", "9b", 0.0004, 0.344, 0.7901], ["O", "9b", 0.0754, 0.7097, 0.2788]], "relaxed_in": "r²SCAN", "starting_structure": "a calculated one from the Alexandria database"}, "values": {"band_gap_eV": 3.63, "gap_type": "indirect", "valence_top_at": "near k = (0.04, 0.24, 1.46)", "conduction_bottom_at": "zone-boundary point k = (0, 0, 1.5)", "least_direct_gap_eV": 3.77, "least_direct_gap_at": "zone-boundary point k = (0, 0, 1.5)", "band_gap_with_spin_orbit_eV": 3.36, "least_direct_gap_with_spin_orbit_eV": 3.5}, "ground_state": {"method": "r²SCAN", "program": "dft", "energy_above_hull_meV_per_atom": 48, "band_gap_eV": 2.93, "band_gap_with_spin_orbit_eV": 2.68, "magnetic_order": "none"}, "run_times": {"this_property": ["HSE06 single point with band energies, 2 runs (10 atoms): 13 s (3×3×3 k-mesh, bands at 4 k-points) and 22 s (98 k-points, bands at 3 k-points) on 16 vCPUs (AMD EPYC).", "HSE06+SOC single point with band energies (10 atoms, 3×3×3 k-mesh, bands at 4 k-points): 77 s on 16 vCPUs (AMD EPYC).", "Together these used 30 vCPU-minutes."]}}